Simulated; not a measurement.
{"material": "amorphous SiO₂/largely crystalline HfO₂ with an oxide layer of 50% Ga and 50% Y", "family": "dipole layers between amorphous silica and largely crystalline hafnia", "design": {"dopant": "Ga", "codopant": "Y", "share": 50}, "added_cations_1e14_per_cm2": {"Ga": 3.63, "Y": 3.63}, "method": "Learned potentials made this structure. NEP89 quenched the two films, and PET-MAD relaxed them, and then, with every mass set to 25 u, melted the middle of the stack at 5000 K, held it at 3200 K for 4.5 ps, cooled it to 1400 K in 9 ps and then to 100 K, and relaxed it. r²SCAN at 500 eV (PAW, Γ point, dipole correction) then relaxed it for up to 12 steps, towards 0.12 eV/Å. Atoms tagged 0 stayed where the potentials put them, and those tagged 2 moved as one body. The undoped stacks' and crystalline oxides' values were calculated beforehand in the DFT code, with the same PAW files. A threshold shift is the vacuum step of a blank, which is the same stack with a layer of HfO₂, less this stack's.", "check_against_measurements": "This method missed its check: for six elements, differences between mean shifts were 0.32 V off, where 0.25 was allowed and predicting no change gives 0.44. That supports a large change's direction, and not its size. The other quantities are unchecked. No measured shift was compared for Ga. Measured with Y alone, in other stacks: −0.14 V for 0.1 nm of its oxide, and −0.22 V for 0.7 nm (Zheng et al., IEEE Transactions on Electron Devices, 2022).", "limits": "There is no silicon channel, gate metal or fixed charge, and the layer was put at the interface by hand. The potentials have no explicit long-range electrostatics. PET-MAD's energies favour large dipoles more than r²SCAN's do, so it probably exaggerates differences between layers. The slab's free faces can set its gap. The melt's height is fixed by an assumed volume for each oxide, which the added thickness mostly repeats.", "note": "This is one small glass. Its step scatters from glass to glass by 0.6 to 1.2 V, depending on the layer, so only the mean of many is a prediction. A state's shares are as the DFT code divides it among the atoms, and another division would give other shares.", "zero_of_the_shifts": "The blank only adds HfO₂ to HfO₂, which should shift nothing, yet its vacuum step lies 0.26 ± 0.05 V from that of the stack with no layer, for an unknown cause. So the zero of these shifts is unsure by about that much, and those from the blank were mostly more negative than the measured ones. This layer's mean shift is negative from the blank and positive from the stack with no layer, so the calculation doesn't show which way it moves a threshold.", "threshold_shift_of_all_cells_V": {"mean": -0.249, "standard_error": 0.071, "cells": 126, "mean_from_the_stack_with_no_layer": 0.009}, "r2SCAN": {"vacuum_step_hafnia_less_silica_eV": -1.861, "slab_gap_eV": 3.735, "highest_filled_state_shares": {"Si": 0.0, "O": 0.95, "Hf": 0.0, "Ga": 0.04, "Y": 0.01}, "lowest_empty_state_shares": {"Si": 0.0, "O": 0.39, "Hf": 0.61, "Ga": 0.0, "Y": 0.0}, "threshold_shift_V": 0.261, "largest_force_left_eV_per_angstrom": 0.069, "dopants": {"Ga": {"effective_coordination_number": 4.2, "oxygen_bond_angstrom": 1.858, "share_of_its_oxygens_on_Si": 0.5, "share_of_its_oxygens_on_Hf": 0.36}, "Y": {"effective_coordination_number": 5.18, "oxygen_bond_angstrom": 2.267, "share_of_its_oxygens_on_Si": 0.35, "share_of_its_oxygens_on_Hf": 0.8}}, "Si_O_Si_bridges": 39, "oxygens_on_one_Si": 18, "O_O_bonds": 0}, "structure_from_the_learned_potentials": {"cell_angstrom": [10.5, 10.5, 29.0], "elements": "Si Si Si Si O Si O O O O O O O O Si O Si O O O O Si Si O Si O Si Si O Si O Si O O Si O O Si Si O Si O O O Si O Si O O O O O O O O Si O O O Si O O O O O O Si O O O Si O O O O Hf Hf Hf O O Hf O Hf O Hf O O Hf O O Hf Hf O O Hf Hf O O Hf Hf O O O O Hf O O Hf O Hf O O Hf O O O O O O O Hf O O O O Hf Hf O O O O O Hf Hf O O O O O O O O Hf Hf O O O Ga Y O O O Y O O Y O O O Ga Ga O Ga Y", "tags": "10110101010010101001100110010000001010010001110011011111001011010101111012222222211112211112212111111122111221212121221211121121221112221212222211111111111111111111", "positions_angstrom": [[7.071, 8.538, 13.743], [0.029, 0.477, 6.284], [6.242, 2.146, 11.904], [2.124, 2.12, 10.048], [0.359, 4.674, 5.645], [10.078, 3.552, 10.884], [9.82, 3.483, 7.667], [7.913, 8.888, 12.337], [0.684, 6.24, 7.855], [7.076, 9.803, 14.718], [0.181, 1.954, 5.633], [3.672, 9.9, 7.937], [0.181, 7.384, 10.148], [10.15, 7.222, 5.656], [4.615, 3.756, 9.625], [7.643, 7.976, 5.734], [10.363, 6.052, 9.252], [6.54, 6.491, 7.532], [8.519, 3.264, 5.364], [4.757, 10.155, 10.299], [1.14, 9.296, 11.799], [5.299, 6.483, 8.544], [2.772, 0.63, 7.335], [7.25, 2.997, 12.782], [8.227, 10.246, 11.492], [7.267, 3.893, 7.587], [9.726, 9.904, 8.805], [3.511, 4.619, 18.478], [4.418, 3.445, 8.036], [9.18, 8.419, 6.161], [9.658, 9.838, 5.485], [4.358, 3.107, 6.466], [4.987, 6.878, 5.454], [2.139, 1.494, 8.563], [2.204, 10.468, 12.255], [1.559, 10.446, 6.493], [4.597, 5.12, 17.446], [0.732, 6.16, 6.225], [6.57, 6.749, 5.944], [5.208, 7.956, 9.158], [3.713, 6.039, 6.116], [9.44, 8.628, 7.78], [3.912, 6.239, 7.72], [5.609, 2.866, 10.591], [4.082, 9.114, 9.315], [1.01, 3.15, 16.698], [8.556, 4.02, 8.542], [9.779, 0.637, 7.729], [6.853, 0.645, 11.423], [4.067, 10.484, 15.458], [2.232, 6.563, 5.723], [0.598, 2.375, 10.461], [5.249, 5.275, 9.665], [9.834, 9.165, 14.477], [8.674, 3.305, 10.007], [1.229, 8.599, 10.316], [7.074, 5.351, 5.294], [8.817, 5.601, 8.865], [9.876, 3.61, 12.473], [9.993, 3.36, 6.056], [0.316, 4.875, 10.265], [1.53, 0.65, 13.542], [3.708, 4.437, 5.768], [0.718, 9.785, 9.354], [3.584, 1.677, 6.377], [7.026, 5.499, 17.15], [7.146, 3.866, 5.962], [3.114, 3.417, 10.19], [2.768, 8.334, 9.937], [8.628, 9.932, 9.964], [7.202, 8.58, 18.36], [5.812, 2.971, 5.732], [2.448, 7.802, 14.184], [0.701, 6.716, 23.654], [7.704, 6.715, 23.646], [4.204, 0.097, 22.176], [5.953, 2.761, 23.276], [7.704, 0.098, 22.178], [5.954, 4.232, 21.884], [9.456, 6.76, 21.691], [9.453, 2.761, 23.283], [8.151, 8.218, 17.05], [8.733, 6.412, 16.027], [6.354, 3.495, 18.94], [1.049, 9.591, 18.215], [5.955, 6.759, 21.691], [9.454, 4.232, 21.892], [6.102, 5.595, 19.012], [5.862, 3.777, 15.35], [2.1, 5.345, 18.172], [8.802, 2.967, 14.06], [7.704, 5.346, 22.173], [7.7, 3.909, 23.704], [9.591, 5.825, 17.866], [0.704, 5.348, 22.179], [7.159, 3.362, 16.882], [4.261, 0.568, 19.937], [1.224, 9.46, 16.283], [2.152, 6.848, 19.62], [2.433, 1.606, 19.614], [4.045, 5.515, 19.85], [7.568, 1.887, 15.484], [2.45, 1.512, 21.694], [2.452, 9.485, 21.892], [9.553, 1.463, 19.475], [5.529, 8.552, 13.136], [2.849, 8.396, 18.6], [0.702, 0.099, 22.179], [5.955, 1.509, 21.693], [5.153, 1.784, 15.108], [2.45, 6.763, 21.695], [8.959, 2.913, 18.138], [4.204, 5.347, 22.175], [8.158, 8.41, 19.635], [4.205, 6.714, 23.649], [0.497, 8.004, 19.359], [9.453, 9.483, 21.887], [4.204, 3.906, 23.702], [3.504, 3.096, 18.89], [5.954, 9.481, 21.887], [5.962, 1.484, 19.253], [7.709, 0.858, 19.995], [7.784, 5.567, 20.054], [0.703, 1.466, 23.654], [3.531, 9.778, 12.771], [9.361, 6.81, 19.631], [2.453, 2.76, 23.279], [0.805, 0.263, 20.042], [7.702, 9.157, 23.704], [0.7, 9.158, 23.704], [0.562, 5.558, 20.103], [4.677, 7.891, 15.872], [0.229, 4.112, 18.094], [2.452, 8.011, 23.28], [4.204, 9.156, 23.703], [0.704, 3.909, 23.706], [5.908, 7.579, 18.506], [7.704, 1.466, 23.653], [3.465, 2.607, 15.165], [4.203, 1.464, 23.648], [2.454, 4.233, 21.89], [9.453, 1.512, 21.697], [5.954, 8.009, 23.276], [9.452, 8.01, 23.277], [9.272, 0.723, 12.208], [2.603, 0.999, 11.11], [6.485, 10.026, 18.111], [5.176, 10.116, 12.04], [8.604, 10.438, 16.039], [0.71, 2.783, 19.559], [9.777, 0.141, 17.981], [5.174, 1.437, 12.954], [5.432, 5.9, 15.556], [2.433, 0.581, 17.896], [9.99, 1.473, 14.874], [4.411, 9.405, 17.396], [10.498, 6.69, 15.444], [8.629, 4.383, 15.456], [5.698, 1.76, 17.227], [3.922, 8.831, 14.417], [0.894, 8.168, 14.951], [7.336, 7.085, 14.503], [10.273, 0.15, 13.569], [1.854, 1.403, 15.729]]}, "structure_after_r2SCAN": {"cell_angstrom": [10.5, 10.5, 29.0], "elements": "Si Si Si Si O Si O O O O O O O O Si O Si O O O O Si Si O Si O Si Si O Si O Si O O Si O O Si Si O Si O O O Si O Si O O O O O O O O Si O O O Si O O O O O O Si O O O Si O O O O Hf Hf Hf O O Hf O Hf O Hf O O Hf O O Hf Hf O O Hf Hf O O Hf Hf O O O O Hf O O Hf O Hf O O Hf O O O O O O O Hf O O O O Hf Hf O O O O O Hf Hf O O O O O O O O Hf Hf O O O Ga Y O O O Y O O Y O O O Ga Ga O Ga Y", "tags": "10110101010010101001100110010000001010010001110011011111001011010101111012222222211112211112212111111122111221212121221211121121221112221212222211111111111111111111", "positions_angstrom": [[7.029, 8.788, 13.684], [0.029, 0.477, 6.284], [6.254, 2.259, 11.872], [2.109, 2.154, 10.029], [0.359, 4.674, 5.645], [10.071, 3.587, 10.88], [9.82, 3.483, 7.667], [7.872, 8.987, 12.267], [0.684, 6.24, 7.855], [7.087, 10.129, 14.552], [0.181, 1.954, 5.633], [3.672, 9.9, 7.937], [0.176, 7.403, 10.146], [10.15, 7.222, 5.656], [4.594, 3.788, 9.608], [7.643, 7.976, 5.734], [10.356, 6.072, 9.245], [6.54, 6.491, 7.532], [8.519, 3.264, 5.364], [4.727, 10.168, 10.309], [1.182, 9.282, 11.83], [5.299, 6.483, 8.544], [2.772, 0.63, 7.335], [7.233, 3.148, 12.745], [8.187, 10.324, 11.396], [7.267, 3.893, 7.587], [9.726, 9.904, 8.805], [3.4, 5.101, 18.402], [4.418, 3.445, 8.036], [9.18, 8.419, 6.161], [9.658, 9.838, 5.485], [4.358, 3.107, 6.466], [4.987, 6.878, 5.454], [2.139, 1.494, 8.563], [2.127, 10.554, 12.256], [1.559, 10.446, 6.493], [4.47, 5.585, 17.348], [0.732, 6.16, 6.225], [6.57, 6.749, 5.944], [5.205, 7.963, 9.152], [3.713, 6.039, 6.116], [9.44, 8.628, 7.78], [3.912, 6.239, 7.72], [5.61, 2.915, 10.546], [4.078, 9.116, 9.316], [0.874, 3.529, 16.464], [8.556, 4.02, 8.542], [9.779, 0.637, 7.729], [6.826, 0.749, 11.405], [4.017, 10.868, 15.468], [2.232, 6.563, 5.723], [0.593, 2.418, 10.459], [5.232, 5.298, 9.675], [9.748, 9.387, 14.487], [8.668, 3.315, 10.013], [1.233, 8.608, 10.337], [7.074, 5.351, 5.294], [8.817, 5.601, 8.865], [9.861, 3.701, 12.467], [9.993, 3.36, 6.056], [0.313, 4.905, 10.265], [1.403, 0.802, 13.479], [3.708, 4.437, 5.768], [0.692, 9.813, 9.413], [3.584, 1.677, 6.377], [6.9, 5.922, 17.056], [7.146, 3.866, 5.962], [3.097, 3.452, 10.179], [2.76, 8.333, 9.922], [8.537, 9.954, 9.875], [7.163, 9.028, 18.307], [5.812, 2.971, 5.732], [2.471, 8.044, 14.409], [0.601, 7.263, 23.582], [7.604, 7.262, 23.575], [4.104, 0.644, 22.104], [5.853, 3.308, 23.205], [7.604, 0.645, 22.106], [5.853, 4.779, 21.812], [9.356, 7.307, 21.619], [9.353, 3.308, 23.211], [8.095, 8.602, 17.003], [8.648, 6.779, 15.973], [6.266, 3.957, 18.868], [0.969, 10.069, 18.146], [5.855, 7.306, 21.619], [9.354, 4.779, 21.821], [6.009, 6.061, 18.908], [5.765, 4.171, 15.275], [1.965, 5.772, 18.099], [8.73, 3.269, 14.076], [7.604, 5.893, 22.102], [7.6, 4.456, 23.632], [9.463, 6.218, 17.821], [0.604, 5.895, 22.107], [7.038, 3.78, 16.819], [4.17, 1.047, 19.863], [1.134, 9.858, 16.232], [2.056, 7.32, 19.541], [2.343, 2.094, 19.525], [3.943, 6.015, 19.751], [7.454, 2.246, 15.46], [2.35, 2.059, 21.622], [2.352, 10.032, 21.821], [9.458, 1.937, 19.383], [5.472, 8.759, 13.146], [2.775, 8.891, 18.584], [0.602, 0.646, 22.108], [5.855, 2.056, 21.622], [5.08, 2.152, 15.032], [2.35, 7.31, 21.624], [8.85, 3.343, 18.033], [4.104, 5.894, 22.103], [8.124, 8.899, 19.577], [4.105, 7.26, 23.577], [0.403, 8.458, 19.213], [9.352, 10.03, 21.816], [4.104, 4.453, 23.63], [3.43, 3.585, 18.845], [5.854, 10.028, 21.815], [5.871, 1.974, 19.202], [7.617, 1.344, 19.934], [7.665, 6.074, 19.983], [0.603, 2.013, 23.582], [3.484, 10.011, 12.862], [9.281, 7.26, 19.55], [2.353, 3.307, 23.208], [0.714, 0.77, 19.974], [7.602, 9.704, 23.632], [0.6, 9.705, 23.633], [0.475, 6.082, 20.063], [4.754, 8.329, 15.945], [0.129, 4.515, 17.86], [2.352, 8.558, 23.209], [4.104, 9.702, 23.631], [0.604, 4.456, 23.635], [5.858, 8.058, 18.503], [7.604, 2.013, 23.581], [3.379, 2.942, 14.97], [4.103, 2.011, 23.576], [2.354, 4.78, 21.818], [9.353, 2.059, 21.625], [5.854, 8.556, 23.205], [9.352, 8.557, 23.205], [9.307, 0.773, 12.015], [2.577, 1.023, 11.08], [6.5, 10.486, 17.994], [5.104, 10.286, 12.044], [8.475, 10.774, 16.018], [0.628, 3.268, 19.372], [9.694, 0.603, 17.912], [5.16, 1.608, 12.924], [5.274, 6.302, 15.422], [2.342, 1.069, 17.811], [9.858, 1.72, 14.785], [4.376, 9.863, 17.432], [10.462, 6.952, 15.457], [8.57, 4.732, 15.443], [5.568, 2.196, 17.179], [3.894, 9.165, 14.504], [0.839, 8.454, 14.992], [7.256, 7.362, 14.478], [10.133, 0.358, 13.528], [1.776, 1.755, 15.587]]}, "run_times": ["melt and quench of 2 cells with the learned potential PET-MAD, 64 runs (164 atoms): 1,965 to 5,488 s each on 4 vCPUs (AMD EPYC, Intel Xeon).", "r²SCAN relaxation, 127 runs (164 atoms): 103 to 983 s each on 16 vCPUs (AMD EPYC, Intel Xeon).", "HSE06 single point, 4 runs (164 atoms): 441 to 606 s each on 16 vCPUs (AMD EPYC)."]}